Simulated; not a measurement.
{"material": "amorphous NbTaO₅ on Si", "family": "amorphous insulators on silicon, germanium and other cubic channels", "design": {"channel": "Si", "host": "Nb", "guest": "Ta", "share": 0.5, "nitrogen": 0}, "what": "one periodic stack of amorphous NbTaO₅ and Si(001), with two interfaces", "formula": "Nb16Ta16O96Si88", "method": "A stack is periodic, with two abrupt interfaces on Si(001), and has no native oxide, interlayer, hydrogen or fixed charge. The insulator has just enough extra anions to take the electrons of the faces' cut bonds. The insulator was melted and quenched between the faces by the learned potential PET-MAD, with every mass set to 25 u, under restraints that keep the channel whole, its back bonds free of anions, the anions apart and the film unpolarised. Then r²SCAN relaxed it for up to about eight steps at one k-point, with the channel's inner planes held, and lined up the two sides by the potentials at their atoms. The insulator's edges are medians over 6 cells of the glass alone, which PET-MAD quenched and r²SCAN relaxed. They are from PBE0 with 1/ε∞ of exact exchange, in one snapshot of PET-MAD's zero-point and 300 K vibrations. The channel's edges are HSE06's at r²SCAN's lattice, with the valence edge raised as spin–orbit coupling raises r²SCAN's. The code is our DFT code, but for the channel's lattice and spin–orbit shift and the glass's ε∞, which are VASP's.", "check_against_measurements": {"summary": "This method failed its check, against internal photoemission from one group on 12 channels and photoemission from seven groups on silicon. Between channels, a change in the insulator's conduction edge over the channel's valence edge was 0.68 eV off (root mean square), where 0.5 was allowed and predicting no change gives 0.70. A change of insulator was 0.69 eV off for electrons, against 0.64, and 0.87 for holes, against 0.92. Without silica, both were about twice as far off as predicting no change. Against internal photoemission, the conduction edges of insulators other than silica lay 0.5 eV too low on silicon, on average, and 0.5 eV too high on germanium. Barriers for holes were 0.7 eV too high on average, and Al₂O₃'s and HfO₂'s on silicon 0.9 to 2.3 eV too high. Nine of the alloy channels weren't compared, SiGe among them. The channel's gap, which the barrier for electrons subtracts, is unchecked, as are the density, the permittivity and the bonds.", "properties": {}}, "caveats": ["The potential feels no long-range field, and it sets where the ions near the interface end up, and so the interface's dipole. Melting eight pairs again in r²SCAN moved their mean barriers by up to 0.7 eV, and the standard errors leave that out.", "A stack has a gap if r²SCAN gives it over 0.3 eV at its one k-point. The others are averaged in, and the mean is unsound if they are the majority.", "By our own rule, a cell is partly crystallised if its cations' strongest Bragg peak is over half a perfect crystal's. Glassy ones have 0.15 to 0.4 of it, and some lie between.", "The hybrid's gaps of these glasses can miss those of real films by about 2 eV either way. Silica's is 9.9 eV against a measured 8.9 (Afanas'ev and Stesmans, 2000)."], "against_photoemission": "This very pair wasn't compared. In the check's Ta₂O₅ on Si, the barrier for holes is 0.53 eV above one group's measured value. This design may miss by another amount.", "this_stack": {"electron_barrier_ev": 0.416, "hole_barrier_ev": 3.553, "r2scan_gap_at_one_k_point_ev": 0.479}, "mean_of_all_stacks": {"electron_barrier_ev": 0.325, "hole_barrier_ev": 3.646, "percent_with_a_gap": 60.0}, "partly_crystallised": false, "strongest_bragg_peak_of_the_cations": 0.242, "mean_atom_of_the_channel_faces": {"bonds_to_insulator_anions": 2.0, "bonds_to_insulator_cations": 0.0, "bonds_along_the_face": 0.0, "share_with_under_four_bonds": 0.0}, "largest_force_left_ev_angstrom": 0.261, "quench_ps": 13.8, "structure_from_learned_potential": {"lattice_angstrom": [[10.88, 0.0, 0.0], [0.0, 10.88, 0.0], [0.0, 0.0, 35.668]], "sites_fractional": [["Si", 0.0095, 0.0341, 0.3843], ["Si", 0.2218, 0.2354, 0.3854], ["Si", 0.9554, 0.4793, 0.3833], ["Si", 0.2788, 0.746, 0.387], ["Si", 0.4758, 0.9632, 0.3856], ["Si", 0.7692, 0.2589, 0.3753], ["Si", 0.5268, 0.5305, 0.3798], ["Si", 0.7182, 0.7476, 0.3839], ["Si", 0.1181, 0.3798, 0.3463], ["Si", 0.3695, 0.1206, 0.3493], ["Si", 0.1236, 0.8697, 0.352], ["Si", 0.3805, 0.6281, 0.3411], ["Si", 0.6235, 0.3766, 0.3432], ["Si", 0.8829, 0.1256, 0.3383], ["Si", 0.615, 0.8755, 0.3417], ["Si", 0.8651, 0.6341, 0.3465], ["Si", 0.0052, 0.2564, 0.3037], ["Si", 0.2466, 0.9955, 0.3088], ["Si", 0.001, 0.7519, 0.3086], ["Si", 0.2483, 0.4994, 0.3066], ["Si", 0.4947, 0.2459, 0.3077], ["Si", 0.7483, 0.9985, 0.3049], ["Si", 0.4997, 0.7508, 0.3027], ["Si", 0.7501, 0.5027, 0.3056], ["Si", 0.125, 0.125, 0.2669], ["Si", 0.375, 0.375, 0.2669], ["Si", 0.125, 0.625, 0.2669], ["Si", 0.375, 0.875, 0.2669], ["Si", 0.625, 0.125, 0.2669], ["Si", 0.875, 0.375, 0.2669], ["Si", 0.625, 0.625, 0.2669], ["Si", 0.875, 0.875, 0.2669], ["Si", 0.0, 0.0, 0.2288], ["Si", 0.25, 0.25, 0.2288], ["Si", 0.0, 0.5, 0.2288], ["Si", 0.25, 0.75, 0.2288], ["Si", 0.5, 0.0, 0.2288], ["Si", 0.75, 0.25, 0.2288], ["Si", 0.5, 0.5, 0.2288], ["Si", 0.75, 0.75, 0.2288], ["Si", 0.125, 0.375, 0.1906], ["Si", 0.375, 0.125, 0.1906], ["Si", 0.125, 0.875, 0.1906], ["Si", 0.375, 0.625, 0.1906], ["Si", 0.625, 0.375, 0.1906], ["Si", 0.875, 0.125, 0.1906], ["Si", 0.625, 0.875, 0.1906], ["Si", 0.875, 0.625, 0.1906], ["Si", 0.0, 0.25, 0.1525], ["Si", 0.25, 0.0, 0.1525], ["Si", 0.0, 0.75, 0.1525], ["Si", 0.25, 0.5, 0.1525], ["Si", 0.5, 0.25, 0.1525], ["Si", 0.75, 0.0, 0.1525], ["Si", 0.5, 0.75, 0.1525], ["Si", 0.75, 0.5, 0.1525], ["Si", 0.125, 0.125, 0.1144], ["Si", 0.375, 0.375, 0.1144], ["Si", 0.125, 0.625, 0.1144], ["Si", 0.375, 0.875, 0.1144], ["Si", 0.625, 0.125, 0.1144], ["Si", 0.875, 0.375, 0.1144], ["Si", 0.625, 0.625, 0.1144], ["Si", 0.875, 0.875, 0.1144], ["Si", 0.0002, 0.9989, 0.076], ["Si", 0.2498, 0.2512, 0.0753], ["Si", 0.0011, 0.5028, 0.0773], ["Si", 0.2473, 0.7522, 0.0771], ["Si", 0.5022, 0.9977, 0.0752], ["Si", 0.7491, 0.247, 0.0788], ["Si", 0.4961, 0.5021, 0.0764], ["Si", 0.7479, 0.754, 0.075], ["Si", 0.1265, 0.3821, 0.0384], ["Si", 0.3738, 0.123, 0.0378], ["Si", 0.1214, 0.8718, 0.0378], ["Si", 0.3721, 0.6306, 0.0391], ["Si", 0.6184, 0.3657, 0.0426], ["Si", 0.8706, 0.1242, 0.0402], ["Si", 0.6264, 0.8755, 0.0338], ["Si", 0.8804, 0.6313, 0.0395], ["Si", 0.9699, 0.2771, 0.0068], ["Si", 0.2664, 0.9774, 0.0017], ["Si", 0.0162, 0.7336, 0.997], ["Si", 0.2286, 0.5314, 0.0004], ["Si", 0.5185, 0.2275, 0.0008], ["Si", 0.733, 0.0293, 0.9982], ["Si", 0.4725, 0.7694, 0.9986], ["Si", 0.7667, 0.4769, 0.0117], ["Ta", 0.962, 0.272, 0.708], ["O", 0.0268, 0.3988, 0.6795], ["Ta", 0.8302, 0.8653, 0.9237], ["O", 0.9231, 0.856, 0.6727], ["O", 0.7875, 0.3731, 0.541], ["O", 0.7223, 0.1734, 0.41], ["Ta", 0.8228, 0.7075, 0.6711], ["Ta", 0.5532, 0.4683, 0.6838], ["O", 0.2597, 0.5836, 0.8206], ["O", 0.795, 0.5444, 0.9138], ["O", 0.7987, 0.9965, 0.9581], ["O", 0.2003, 0.6306, 0.6578], ["O", 0.7052, 0.5379, 0.6753], ["O", 0.2495, 0.8189, 0.9079], ["O", 0.6021, 0.2219, 0.5424], ["Nb", 0.0665, 0.3034, 0.9219], ["O", 0.9166, 0.3413, 0.602], ["O", 0.7484, 0.8372, 0.4198], ["O", 0.6668, 0.7297, 0.8113], ["O", 0.4766, 0.4566, 0.8139], ["O", 0.3655, 0.286, 0.7842], ["Ta", 0.9322, 0.5738, 0.8847], ["O", 0.8737, 0.7478, 0.8766], ["O", 0.4052, 0.3226, 0.8763], ["O", 0.9108, 0.4818, 0.8421], ["O", 0.4863, 0.5901, 0.6454], ["O", 0.1931, 0.0718, 0.8758], ["Nb", 0.6079, 0.6242, 0.6048], ["O", 0.4516, 0.4792, 0.4151], ["Ta", 0.2524, 0.2055, 0.7502], ["O", 0.9924, 0.0912, 0.7091], ["Nb", 0.7949, 0.7317, 0.7753], ["O", 0.5894, 0.1641, 0.7742], ["O", 0.8429, 0.1392, 0.5586], ["O", 0.9123, 0.0141, 0.419], ["Ta", 0.3506, 0.6777, 0.6804], ["O", 0.3028, 0.7785, 0.719], ["O", 0.5064, 0.7028, 0.9595], ["Ta", 0.7383, 0.016, 0.433], ["O", 0.6957, 0.3501, 0.8102], ["O", 0.5326, 0.7105, 0.5729], ["O", 0.1549, 0.159, 0.6549], ["O", 0.847, 0.2298, 0.668], ["Nb", 0.3604, 0.9431, 0.6953], ["O", 0.6761, 0.1858, 0.6141], ["O", 0.954, 0.053, 0.6233], ["O", 0.5024, 0.9425, 0.7313], ["O", 0.6955, 0.9038, 0.8863], ["O", 0.176, 0.8324, 0.835], ["O", 0.7054, 0.7448, 0.6352], ["O", 0.9946, 0.215, 0.8852], ["O", 0.9686, 0.5254, 0.4275], ["O", 0.9537, 0.5296, 0.516], ["O", 0.1164, 0.1326, 0.3978], ["Nb", 0.5458, 0.2809, 0.5927], ["O", 0.5397, 0.9447, 0.8183], ["O", 0.1817, 0.1285, 0.7963], ["O", 0.9539, 0.2597, 0.8113], ["O", 0.1006, 0.2809, 0.7422], ["O", 0.0011, 0.9237, 0.8997], ["O", 0.2023, 0.0233, 0.9622], ["O", 0.275, 0.3105, 0.4206], ["Nb", 0.6323, 0.6059, 0.9339], ["O", 0.1383, 0.4106, 0.4716], ["O", 0.7353, 0.7558, 0.9472], ["O", 0.2772, 0.0477, 0.7335], ["O", 0.7779, 0.7236, 0.7231], ["O", 0.8831, 0.2906, 0.4813], ["O", 0.364, 0.4966, 0.4859], ["Ta", 0.0798, 0.164, 0.8353], ["O", 0.425, 0.5552, 0.7111], ["O", 0.1227, 0.6304, 0.9878], ["O", 0.1865, 0.9231, 0.6716], ["O", 0.6126, 0.6687, 0.8837], ["O", 0.9423, 0.7746, 0.7998], ["O", 0.5331, 0.4701, 0.9224], ["O", 0.8277, 0.5604, 0.7783], ["O", 0.4563, 0.2771, 0.9623], ["O", 0.0327, 0.471, 0.9167], ["O", 0.2502, 0.6427, 0.4198], ["O", 0.3751, 0.858, 0.3995], ["O", 0.3716, 0.8776, 0.9894], ["Nb", 0.5954, 0.9923, 0.772], ["O", 0.5111, 0.3346, 0.6538], ["Nb", 0.2988, 0.4794, 0.4431], ["O", 0.309, 0.5313, 0.8864], ["O", 0.2287, 0.3921, 0.6368], ["Nb", 0.0356, 0.9937, 0.6682], ["Nb", 0.5925, 0.8063, 0.854], ["O", 0.7404, 0.0733, 0.4823], ["Ta", 0.7625, 0.2121, 0.5206], ["O", 0.5733, 0.4465, 0.5886], ["Nb", 0.0971, 0.5032, 0.6405], ["Ta", 0.9757, 0.4341, 0.4731], ["Ta", 0.2638, 0.6938, 0.8611], ["Nb", 0.3851, 0.3845, 0.9261], ["O", 0.4269, 0.8216, 0.661], ["O", 0.3919, 0.0789, 0.6651], ["O", 0.6809, 0.5354, 0.9802], ["O", 0.2294, 0.2791, 0.9247], ["Ta", 0.0089, 0.8402, 0.8447], ["O", 0.1791, 0.326, 0.8415], ["O", 0.8674, 0.3799, 0.9946], ["O", 0.8647, 0.3617, 0.392], ["O", 0.298, 0.4806, 0.9637], ["O", 0.6262, 0.1303, 0.9889], ["O", 0.6268, 0.6327, 0.3955], ["O", 0.0824, 0.6722, 0.8735], ["Nb", 0.8953, 0.483, 0.5665], ["Ta", 0.8509, 0.3933, 0.7967], ["O", 0.0515, 0.5295, 0.5902], ["O", 0.5635, 0.998, 0.4214], ["Ta", 0.8495, 0.1905, 0.6164], ["O", 0.9884, 0.0069, 0.8326], ["O", 0.014, 0.2241, 0.9661], ["Ta", 0.3044, 0.2343, 0.653], ["O", 0.7467, 0.9168, 0.7696], ["O", 0.5805, 0.3954, 0.7351], ["O", 0.3874, 0.2275, 0.6014], ["O", 0.3205, 0.279, 0.7052], ["O", 0.8575, 0.337, 0.7448], ["Nb", 0.1673, 0.9613, 0.9133], ["O", 0.947, 0.6072, 0.6558], ["Nb", 0.5408, 0.3363, 0.781], ["O", 0.7823, 0.5882, 0.5838], ["O", 0.4197, 0.7718, 0.8569], ["O", 0.9663, 0.7948, 0.9588], ["Nb", 0.3209, 0.4234, 0.84]]}, "structure_after_r2scan": {"lattice_angstrom": [[10.88, 0.0, 0.0], [0.0, 10.88, 0.0], [0.0, 0.0, 35.668]], "sites_fractional": [["Si", 0.0131, 0.0331, 0.3819], ["Si", 0.2232, 0.234, 0.3833], ["Si", 0.9568, 0.4813, 0.3792], ["Si", 0.2799, 0.7459, 0.3849], ["Si", 0.4764, 0.962, 0.3836], ["Si", 0.7747, 0.2587, 0.3745], ["Si", 0.5281, 0.5297, 0.3788], ["Si", 0.7194, 0.7457, 0.3813], ["Si", 0.1203, 0.3801, 0.3452], ["Si", 0.3706, 0.1199, 0.3485], ["Si", 0.1246, 0.8682, 0.3513], ["Si", 0.3824, 0.627, 0.3403], ["Si", 0.6246, 0.3742, 0.3437], ["Si", 0.8855, 0.1258, 0.3371], ["Si", 0.6152, 0.8753, 0.3404], ["Si", 0.8645, 0.6343, 0.3439], ["Si", 0.0064, 0.2575, 0.3028], ["Si", 0.247, 0.9949, 0.3083], ["Si", 0.0021, 0.7524, 0.3074], ["Si", 0.2496, 0.4998, 0.3057], ["Si", 0.4956, 0.2455, 0.3072], ["Si", 0.7489, 0.9991, 0.3043], ["Si", 0.4998, 0.7503, 0.3019], ["Si", 0.7481, 0.5005, 0.3049], ["Si", 0.125, 0.125, 0.2669], ["Si", 0.375, 0.375, 0.2669], ["Si", 0.125, 0.625, 0.2669], ["Si", 0.375, 0.875, 0.2669], ["Si", 0.625, 0.125, 0.2669], ["Si", 0.875, 0.375, 0.2669], ["Si", 0.625, 0.625, 0.2669], ["Si", 0.875, 0.875, 0.2669], ["Si", 0.0, 0.0, 0.2288], ["Si", 0.25, 0.25, 0.2288], ["Si", 0.0, 0.5, 0.2288], ["Si", 0.25, 0.75, 0.2288], ["Si", 0.5, 0.0, 0.2288], ["Si", 0.75, 0.25, 0.2288], ["Si", 0.5, 0.5, 0.2288], ["Si", 0.75, 0.75, 0.2288], ["Si", 0.125, 0.375, 0.1906], ["Si", 0.375, 0.125, 0.1906], ["Si", 0.125, 0.875, 0.1906], ["Si", 0.375, 0.625, 0.1906], ["Si", 0.625, 0.375, 0.1906], ["Si", 0.875, 0.125, 0.1906], ["Si", 0.625, 0.875, 0.1906], ["Si", 0.875, 0.625, 0.1906], ["Si", 0.0, 0.25, 0.1525], ["Si", 0.25, 0.0, 0.1525], ["Si", 0.0, 0.75, 0.1525], ["Si", 0.25, 0.5, 0.1525], ["Si", 0.5, 0.25, 0.1525], ["Si", 0.75, 0.0, 0.1525], ["Si", 0.5, 0.75, 0.1525], ["Si", 0.75, 0.5, 0.1525], ["Si", 0.125, 0.125, 0.1144], ["Si", 0.375, 0.375, 0.1144], ["Si", 0.125, 0.625, 0.1144], ["Si", 0.375, 0.875, 0.1144], ["Si", 0.625, 0.125, 0.1144], ["Si", 0.875, 0.375, 0.1144], ["Si", 0.625, 0.625, 0.1144], ["Si", 0.875, 0.875, 0.1144], ["Si", 0.0003, 0.999, 0.0756], ["Si", 0.2509, 0.2505, 0.0751], ["Si", 0.0032, 0.501, 0.077], ["Si", 0.2474, 0.7526, 0.0765], ["Si", 0.5037, 0.9967, 0.0749], ["Si", 0.7489, 0.2474, 0.078], ["Si", 0.4971, 0.5013, 0.0761], ["Si", 0.749, 0.7532, 0.0748], ["Si", 0.128, 0.3799, 0.0371], ["Si", 0.3758, 0.1227, 0.0373], ["Si", 0.1224, 0.8744, 0.0363], ["Si", 0.3736, 0.6307, 0.0384], ["Si", 0.6208, 0.3683, 0.0408], ["Si", 0.8719, 0.1241, 0.0391], ["Si", 0.6287, 0.8749, 0.0328], ["Si", 0.8819, 0.6301, 0.0393], ["Si", 0.972, 0.2749, 0.0051], ["Si", 0.2716, 0.977, 0.0003], ["Si", 0.0178, 0.7322, 0.997], ["Si", 0.2285, 0.533, 0.0004], ["Si", 0.5226, 0.2254, 0.0007], ["Si", 0.7351, 0.0297, 0.9969], ["Si", 0.4747, 0.769, 0.9979], ["Si", 0.7728, 0.4761, 0.0099], ["Ta", 0.9737, 0.2697, 0.703], ["O", 0.0395, 0.3934, 0.6737], ["Ta", 0.844, 0.867, 0.9231], ["O", 0.9355, 0.8495, 0.6664], ["O", 0.8023, 0.3672, 0.5414], ["O", 0.7272, 0.1703, 0.4086], ["Ta", 0.8373, 0.7001, 0.6658], ["Ta", 0.5677, 0.4625, 0.6775], ["O", 0.2871, 0.5916, 0.819], ["O", 0.8025, 0.5541, 0.9098], ["O", 0.8039, 0.9982, 0.9564], ["O", 0.2101, 0.6126, 0.6498], ["O", 0.7185, 0.5341, 0.6695], ["O", 0.2652, 0.8247, 0.9061], ["O", 0.6141, 0.2235, 0.5363], ["Nb", 0.0697, 0.3049, 0.9209], ["O", 0.9495, 0.3482, 0.5991], ["O", 0.7518, 0.834, 0.4173], ["O", 0.6959, 0.7229, 0.8081], ["O", 0.4779, 0.4246, 0.8077], ["O", 0.4007, 0.249, 0.7667], ["Ta", 0.9429, 0.5755, 0.8822], ["O", 0.889, 0.7551, 0.8752], ["O", 0.4154, 0.3295, 0.8771], ["O", 0.9187, 0.4805, 0.8403], ["O", 0.5, 0.5856, 0.6392], ["O", 0.2139, 0.0776, 0.8713], ["Nb", 0.6213, 0.6286, 0.5985], ["O", 0.4559, 0.4816, 0.4154], ["Ta", 0.2617, 0.1887, 0.7409], ["O", 0.0119, 0.0889, 0.7013], ["Nb", 0.8194, 0.7251, 0.7716], ["O", 0.6282, 0.1525, 0.7673], ["O", 0.8634, 0.1391, 0.5528], ["O", 0.9143, 0.0103, 0.4161], ["Ta", 0.3587, 0.6642, 0.672], ["O", 0.3139, 0.7687, 0.7101], ["O", 0.512, 0.7021, 0.9586], ["Ta", 0.7414, 0.0113, 0.4307], ["O", 0.7128, 0.349, 0.804], ["O", 0.5489, 0.7203, 0.5674], ["O", 0.1635, 0.1428, 0.6415], ["O", 0.8638, 0.2274, 0.6617], ["Nb", 0.371, 0.9318, 0.6858], ["O", 0.6981, 0.1988, 0.607], ["O", 0.9579, 0.0473, 0.6167], ["O", 0.5129, 0.9415, 0.7213], ["O", 0.7064, 0.9053, 0.8811], ["O", 0.1915, 0.8362, 0.833], ["O", 0.7149, 0.743, 0.6316], ["O", 0.0155, 0.2199, 0.8808], ["O", 0.9687, 0.5391, 0.4223], ["O", 0.9497, 0.5327, 0.5091], ["O", 0.1175, 0.1324, 0.3963], ["Nb", 0.5624, 0.2864, 0.5858], ["O", 0.5571, 0.9274, 0.808], ["O", 0.1972, 0.1279, 0.7899], ["O", 0.9776, 0.2608, 0.8076], ["O", 0.1147, 0.2785, 0.7358], ["O", 0.0212, 0.9279, 0.8985], ["O", 0.2129, 0.0273, 0.9599], ["O", 0.2807, 0.3079, 0.4182], ["Nb", 0.6389, 0.6107, 0.9322], ["O", 0.1282, 0.4052, 0.4649], ["O", 0.7337, 0.766, 0.9431], ["O", 0.2778, 0.0316, 0.7236], ["O", 0.806, 0.708, 0.7186], ["O", 0.8723, 0.2959, 0.4766], ["O", 0.3523, 0.4912, 0.4844], ["Ta", 0.1035, 0.1623, 0.8315], ["O", 0.4319, 0.5433, 0.7034], ["O", 0.1229, 0.6299, 0.9858], ["O", 0.1952, 0.9146, 0.6619], ["O", 0.6203, 0.6686, 0.88], ["O", 0.9587, 0.7809, 0.7976], ["O", 0.539, 0.4731, 0.9228], ["O", 0.8625, 0.5566, 0.7741], ["O", 0.4579, 0.2771, 0.9622], ["O", 0.0393, 0.4737, 0.9149], ["O", 0.2493, 0.6421, 0.4175], ["O", 0.3766, 0.8567, 0.3979], ["O", 0.3744, 0.8762, 0.9869], ["Nb", 0.6115, 0.9815, 0.7627], ["O", 0.5318, 0.3325, 0.6462], ["Nb", 0.2982, 0.4773, 0.44], ["O", 0.3206, 0.5412, 0.8862], ["O", 0.232, 0.3781, 0.6255], ["Nb", 0.0451, 0.988, 0.6602], ["Nb", 0.6112, 0.8055, 0.8501], ["O", 0.7484, 0.0647, 0.4809], ["Ta", 0.774, 0.2063, 0.5152], ["O", 0.5826, 0.4527, 0.581], ["Nb", 0.1028, 0.4891, 0.631], ["Ta", 0.9689, 0.4377, 0.4657], ["Ta", 0.2816, 0.7002, 0.8599], ["Nb", 0.3908, 0.3886, 0.9275], ["O", 0.4293, 0.8105, 0.6508], ["O", 0.3997, 0.0672, 0.6551], ["O", 0.6984, 0.5408, 0.9765], ["O", 0.2332, 0.2854, 0.9224], ["Ta", 0.0249, 0.842, 0.8435], ["O", 0.2053, 0.3276, 0.8346], ["O", 0.8712, 0.3787, 0.9918], ["O", 0.8708, 0.3618, 0.392], ["O", 0.3, 0.4842, 0.9631], ["O", 0.6279, 0.1292, 0.986], ["O", 0.6293, 0.6314, 0.3938], ["O", 0.0947, 0.6752, 0.8697], ["Nb", 0.9065, 0.4874, 0.5601], ["Ta", 0.8706, 0.3901, 0.7931], ["O", 0.0666, 0.5356, 0.5815], ["O", 0.5667, 0.9971, 0.419], ["Ta", 0.8708, 0.1961, 0.6092], ["O", 0.0077, 0.0107, 0.8304], ["O", 0.016, 0.2204, 0.9641], ["Ta", 0.3096, 0.2213, 0.6423], ["O", 0.759, 0.9022, 0.7595], ["O", 0.5967, 0.3879, 0.7285], ["O", 0.406, 0.2264, 0.5935], ["O", 0.3203, 0.2647, 0.6937], ["O", 0.8714, 0.3322, 0.7408], ["Nb", 0.1869, 0.9695, 0.9104], ["O", 0.9558, 0.5989, 0.6474], ["Nb", 0.561, 0.3172, 0.7733], ["O", 0.793, 0.5936, 0.5774], ["O", 0.4346, 0.7811, 0.8546], ["O", 0.9658, 0.7913, 0.9577], ["Nb", 0.3379, 0.4299, 0.8403]]}, "definitions": "The barrier for holes is the channel's valence edge less the insulator's, and that for electrons is the insulator's conduction edge less the channel's. By our own rule, the glass's valence edge passes over one filled level for every 20 anions, which in oxides usually puts it 0.2 to 0.7 eV under the highest, and with nitrogen can put it further. Its conduction edge passes over up to as many empty levels that are spread over fewer than ten atoms.", "run_times": ["r²SCAN and HSE06 on the channel's crystal in our DFT code (8 atoms): 26 s on 16 vCPUs (Intel Xeon).", "melt, quench and vibrations of the glass with PET-MAD, 6 runs (98 atoms): 1,525 to 1,622 s each on 4 vCPUs (AMD EPYC).", "r²SCAN relaxation of the glass in our DFT code, 6 runs (98 atoms): 204 to 607 s each on 16 vCPUs (AMD EPYC, Intel Xeon).", "levels of the glass in our DFT code, once with HSE06 and twice with dielectric-dependent PBE0, 6 runs (98 atoms): 235 to 574 s each on 16 vCPUs (AMD EPYC, Intel Xeon).", "melt and quench of the insulator on the channel with PET-MAD, 10 runs (216 atoms): 1,036 to 6,922 s each on 16 vCPUs (AMD EPYC).", "r²SCAN relaxation of the stack in our DFT code, 10 runs (216 atoms): 163 to 424 s each on 16 vCPUs (AMD EPYC, Intel Xeon)."]}